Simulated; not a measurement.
{"formula": "LiAc2FeO6", "space_group": "Fm-3m", "property": "effective masses", "method": {"name": "r²SCAN+U without spin–orbit coupling or phonons, as the bare bands' conductivity masses, averaged over each edge's carriers at 300 K", "program": "The DFT code and BoltzTraP2 26.3.1", "known_error": "We have no test on magnets, whose masses depend strongly on the functional and the U."}, "notes": ["The distance to the next band is the least at one k-point, among the states within 0.1 eV of the edge.", "The masses are averaged over magnetic domains.", "Spin–orbit coupling on its heavy atoms can change the masses markedly.", "The moments are held in their order, which a real crystal may have lost at 300 K. Another order, even of nearly the same energy, can halve or double a heavy mass.", "These masses can depend strongly on the U, and with the same U two codes differed by a quarter in one of our tests. Real carriers in such a crystal may hop as small polarons, which are left out.", "The remaining notes are on the crystal's structure and ground state.", "In our tests on oxides, the gap in r²SCAN with a U missed measured ones by 0.5 eV on average, and was about as often too wide as too narrow.", "r²SCAN+U can choose the wrong magnetic order, or give one to a crystal that really has none."], "values": {"electron_mass_mₑ": 1.6, "electron_density_of_states_mass_mₑ": 1.5, "effective_density_of_conduction_states_at_300_K_per_cm3": 4.7e+19, "distance_to_the_next_conduction_band_of_its_spin_eV": 0.43, "hole_mass_mₑ": 2.3, "hole_density_of_states_mass_mₑ": 8.3, "effective_density_of_valence_states_at_300_K_per_cm3": 6e+20, "distance_to_the_next_valence_band_of_its_spin_eV": 0.0}, "structure": {"cell": {"a": 7.797}, "sites": [["Li", "4a", 0, 0, 0], ["Fe", "4b", 0.5, 0.5, 0.5], ["Ac", "8c", 0.25, 0.25, 0.25], ["O", "24e", 0.2621, 0, 0]], "relaxed_in": "r²SCAN+U (U = 2.5 eV on Fe)", "starting_structure": "a calculated one from the Alexandria database"}, "ground_state": {"method": "r²SCAN+U", "program": "dft", "energy_above_hull_meV_per_atom": 0, "magnetic_order": "antiferromagnetic"}, "notes_on_the_results": {"notes": ["The magnetic cell is twice as large as the crystal's primitive cell. That folds the bands, so the next band can be the same one, brought from another wavevector.", "The remaining notes are on the crystal's structure and ground state.", "The crystal's relaxation began in space group C2/m with 10 atoms in the primitive cell, and ended within 0.03 Å of the higher symmetry of space group Fm-3m."]}, "run_times": {"this_property": ["r²SCAN+U single point with band energies, 7 runs (20 atoms, 216 k-points, spin-polarised): from 28 s (bands at 1 k-point) to 1.8 min (bands at 159 k-points) on 16 vCPUs, summing to 8.4 min.", "BoltzTraP2, band interpolation and Boltzmann transport (20 atoms, 22 bands, 756 irreducible k-points): 48 s on 4 vCPUs (AMD EPYC).", "Together these used 2.3 vCPU-hours."]}}